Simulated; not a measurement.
{"formula": "Li2GeO3", "space_group": "Cmc2_1", "property": "the electronic and static permittivities, Born charges and optical vibrations at Γ", "method": {"name": "the dielectric response, starting from the crystal as relaxed in r²SCAN+D4", "program": "our DFT code", "run_in": "r²SCAN+D4", "as_run": ["Our DFT code calculated the response to a field by perturbation theory in r²SCAN, and the vibrations at Γ from displacements in r²SCAN+D4, for the relaxed crystal."], "by_quantity": ["birefringence: r²SCAN, of the electrons alone, at long wavelengths; in size", "electronic permittivity: r²SCAN", "refractive index: r²SCAN, of the electrons alone, at long wavelengths"], "in_general": "Perturbation theory gives the electronic permittivity and, except in most magnets, the Born charges. Where it can't take the ground state's functional, another stands in. Harmonic vibrations give the ions' part. Against measurements, r²SCAN's electronic permittivity was typically 5% off (HSE06's 2%), at worst 31% high or 66% low, and the top frequency 3%. Across 120 crystals, r²SCAN's static permittivity was typically 4% off below 20, and 21% above. Our DFT code gives the electrons' response and force constants. A repeat uses VASP. Our own scripts take slopes where runs give only forces or Berry phases, impose symmetry and sum rules, find the modes, and apply Gonze and Lee's formulas."}, "notes": ["Our DFT code calculated the response to a field by perturbation theory in r²SCAN, and the vibrations at Γ from displacements in r²SCAN+D4, for the relaxed crystal."], "values": {"electronic_permittivity": "2.87 (in r²SCAN)", "static_permittivity": 6.3, "refractive_index": "1.693 (in r²SCAN)", "birefringence": "0.035 (in r²SCAN)", "lowest_optical_vibration_at_Γ_in_cm⁻¹": 156, "highest_vibration_at_Γ_without_the_longitudinal_shift_in_cm⁻¹": 814, "highest_vibration_at_Γ_with_the_longitudinal_shift_in_cm⁻¹": 908}, "structure": {"cell": {"a": 9.551, "b": 5.427, "c": 4.836}, "sites": [["Li", "8b", 0.1754, 0.1585, 0], ["Ge", "4a", 0, 0.3204, 0.4919], ["O", "4a", 0, 0.3645, 0.8638], ["O", "8b", 0.1536, 0.1808, 0.3973]], "relaxed_in": "r²SCAN+D4", "starting_structure": "a measured one from the Crystallography Open Database"}, "notes_on_the_results": {"notes": ["Electronic permittivity ε∞, with the ions held: 2.83 along a, 2.83 along b and 2.95 along c, with a mean of 2.87. Well below the gap and above the vibrations, the mean gives a refractive index of 1.693, and the birefringence is 0.035.", "Born charges in e, as means over directions: Li +1.03, Ge +3.05 (principal values +2.78, +3.02 and +3.35), O1 −1.83 (principal values −2.74, −1.58 and −1.19), O2 −1.64 (principal values −2.01, −1.48 and −1.44). For a shift and a field along c they are +1.02, +3.35, −2.40 and −1.50.", "Static permittivity, with the ions free and the cell held: 5.67 along a, 5.95 along b and 7.42 along c, with a mean of 6.35. Of the 3.48 that the ions add to the mean, 0.56 comes from the vibration at 352 cm⁻¹ (kinetic energy 71% Li, 17% O and 12% Ge), 0.35 from that at 446 cm⁻¹ (75% Li and 24% O) and 0.33 from that at 376 cm⁻¹ (66% Li and 33% O). The polar vibrations' mean frequency, weighted by what each adds and taken over inverse squares, is 421 cm⁻¹.", "Optical vibrations at Γ, without the longitudinal shift, run from 156 to 814 cm⁻¹, and number 33. The lowest one's kinetic energy is 62% Ge and 32% O, and the highest one's 91% O. With the field that a long polar wave brings, the highest frequency in any direction is 908 cm⁻¹, and that vibration's kinetic energy is 75% O and 19% Ge."]}, "run_times": {"this_calculation": ["Our DFT code, r²SCAN+D4 finite-difference Γ-point phonons with their ground state (12 atoms, 96 k-points): 3.5 min on 16 vCPUs (AMD EPYC).", "Our DFT code, r²SCAN DFPT permittivity and Born charges with their ground state (12 atoms, 96 k-points): 40 s on 16 vCPUs (Intel Xeon).", "Together these used 66 vCPU-minutes."]}}